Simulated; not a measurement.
{"formula": "Cu2AuGa", "space_group": "Pmmn", "property": "optical response and colour of a metal", "method": {"name": "r²SCAN", "program": "dft", "known_error": "In our tests on 21 metals, its reflectance near 633 nm missed the measured one by 4 percentage points in the median, but by 19 to 28 in copper, TiN and AuAl₂, and in an earlier test by 38 in VN."}, "notes": ["The spectrum is that of independent particles, without local fields or spin–orbit coupling. The free electrons' damping isn't calculated, but taken as 0.1 eV. The transitions between bands are smeared by 0.1 eV, and their lifetimes, which would smooth peaks and dips, are left out.", "A reflectance is a flat surface's at normal incidence, and the colour is that of its mirror reflection in daylight. They and ε are means over polarisations. The film is free-standing and has that mean ε, and the sunlight is AM1.5G. The sphere is far smaller than the wavelength, and a value for a range is a mean over photon energy. The dip is the lowest clear local minimum from 390 to 750 nm, and its place is only rough.", "r²SCAN puts the filled d bands of Cu and Au too high, so any transitions from them begin too low, in a true metal by some tenths of an eV.", "The lowest plasmon is taken as the first energy at which ε₁ rises through zero with an ε₂ under 2, or under 5 if that zero is sharp. The strongest peak of energy loss can lie far higher. Over 8 eV ε₁ often grazes zero, so the plasmon can be many eV wide, and another zero could have counted. Its energy hasn't been tested against measurement."], "values": {"unscreened_plasma_energy_of_free_electrons_eV": 7.72, "least_unscreened_plasma_energy_over_polarisations_eV": 6.95, "polarisation_of_plasmon_and_onset": "along a", "lowest_plasmon_eV": 14.28, "interband_onset_eV": null, "reflectance_percent": {"450 nm": 53, "550 nm": 59, "633 nm": 73, "650 nm": 75}, "permittivity_at_633_nm": {"ε1": -12, "ε2": 9.3}, "dip_in_reflectance": {"wavelength_nm": 480, "reflectance_percent": 49}, "interband_ε2": {"0.5 eV": 76, "0.75 eV": 37, "1 eV": 25, "1.25 eV": 17, "1.5 eV": 11, "2 eV": 8.4, "3 eV": 11, "5 eV": 5.9}, "plasmonic_quality_−ε1/ε2_at_633_nm": 1.3, "colour_CIELAB": {"L*": 82, "a*": 8, "b*": 8, "C*": 11}, "sunlight_absorbed_by_an_opaque_piece_percent": 25, "daylight_through_a_10_nm_film_percent": 38, "width_of_hyperbolic_range_eV": 0.0, "absorption_of_a_small_sphere_in_water_um2_per_um3": {"400 to 700 nm": 22, "700 to 1350 nm": 2.4}, "mean_interband_ε2_from_800_to_2500_nm": 29}, "structure": {"origin_choice": 2, "cell": {"a": 4.28, "b": 5.405, "c": 4.773}, "sites": [["Cu", "4e", 0.25, 0.005, 0.1507], ["Au", "2a", 0.25, 0.25, 0.6498], ["Ga", "2b", 0.25, 0.75, 0.6928]], "relaxed_in": "r²SCAN", "starting_structure": "a calculated one from the Open Quantum Materials Database"}, "ground_state": {"method": "r²SCAN", "program": "dft", "energy_above_hull_meV_per_atom": 6, "magnetic_order": "none"}, "notes_on_the_results": {"notes": ["The free electrons' plasma energy is 7.72 eV (8.5 along a, 7.6 along b and 6.9 along c). The plasmon is given for light polarised along a, where the crystal conducts best. With the transitions between bands, the lowest plasmon lies at 14.28 eV, where that polarisation's ε₁ rises through zero and ε₂, with the free electrons' part, is 1.3.", "Up to 8 eV, the mean ε₂ of the transitions between bands has a local peak of 12 at 2.8 eV. For light polarised along a, the ε₂ of the transitions between bands is already over 1 at 0.3 eV, the lowest energy that is looked at, so no onset is given. A clear window, in which it stays under 1 just above the plasmon, is looked for only where the plasmon lies under 5 eV.", "At 633 nm, depending on the polarisation, it reflects 75% along a, 73% along b and 71% along c, a contrast of 3 points by the unrounded values.", "Between 0.5 and 5 eV, a small sphere of it in water absorbs with its most prominent peak at 2.48 eV, where its cross-section for each volume is 26 μm² per μm³ and ε is −4.5 + 9.4i for the polarisation that absorbs most. By 5 eV that cross-section has risen further, to 84. The sphere's plasmon needs ε₁ near −3.5 and a small ε₂.", "From 2.59 eV to 2.82 eV, ε₁ is negative for one polarisation and positive for another. But to count as hyperbolic it has to be larger in size than ε₂ in both, and no such range is 0.05 eV wide. Within that stretch it comes nearest at 2.68 eV, where ε is −3.7 + 11i along a, −5.6 + 15i along b and 0.76 + 12i along c."]}, "run_times": {"this_property": ["r²SCAN single point with independent-particle optics (8 atoms, 560 k-points, 280-point k-mesh for the optics, 107 bands, k·p interpolation between the k-points): 95 s on 4 vCPUs (AMD EPYC)."]}}